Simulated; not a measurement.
{"material": "amorphous SiO₂/largely crystalline HfO₂ with an oxide layer of 75% Y and 25% B", "family": "dipole layers between amorphous silica and largely crystalline hafnia", "design": {"dopant": "Y", "codopant": "B", "share": 25}, "added_cations_1e14_per_cm2": {"B": 1.81, "Y": 5.44}, "method": "Learned potentials made this structure. NEP89 quenched the two films, and PET-MAD relaxed them, and then, with every mass set to 25 u, melted the middle of the stack at 5000 K, held it at 3200 K for 4.5 ps, cooled it to 1400 K in 9 ps and then to 100 K, and relaxed it. r²SCAN at 500 eV (PAW, Γ point, dipole correction) then relaxed it for up to 12 steps, towards 0.12 eV/Å. Atoms tagged 0 stayed where the potentials put them, and those tagged 2 moved as one body. The undoped stacks' and crystalline oxides' values were calculated beforehand in the DFT code, with the same PAW files. A threshold shift is the vacuum step of a blank, which is the same stack with a layer of HfO₂, less this stack's.", "check_against_measurements": "This method missed its check: for six elements, differences between mean shifts were 0.32 V off, where 0.25 was allowed and predicting no change gives 0.44. That supports a large change's direction, and not its size. The other quantities are unchecked. No measured shift was compared for B. Measured with Y alone, in other stacks: −0.14 V for 0.1 nm of its oxide, and −0.22 V for 0.7 nm (Zheng et al., IEEE Transactions on Electron Devices, 2022).", "limits": "There is no silicon channel, gate metal or fixed charge, and the layer was put at the interface by hand. The potentials have no explicit long-range electrostatics. PET-MAD's energies favour large dipoles more than r²SCAN's do, so it probably exaggerates differences between layers. The slab's free faces can set its gap. The melt's height is fixed by an assumed volume for each oxide, which the added thickness mostly repeats.", "note": "This is one small glass. Its step scatters from glass to glass by 0.6 to 1.2 V, depending on the layer, so only the mean of many is a prediction. A state's shares are as the DFT code divides it among the atoms, and another division would give other shares.", "zero_of_the_shifts": "The blank only adds HfO₂ to HfO₂, which should shift nothing, yet its vacuum step lies 0.26 ± 0.05 V from that of the stack with no layer, for an unknown cause. So the zero of these shifts is unsure by about that much, and those from the blank were mostly more negative than the measured ones.", "threshold_shift_of_all_cells_V": {"mean": -0.289, "standard_error": 0.069, "cells": 127, "mean_from_the_stack_with_no_layer": -0.021}, "r2SCAN": {"vacuum_step_hafnia_less_silica_eV": -0.406, "slab_gap_eV": 4.308, "highest_filled_state_shares": {"Si": 0.0, "O": 0.95, "Hf": 0.03, "Y": 0.02, "B": 0.0}, "lowest_empty_state_shares": {"Si": 0.13, "O": 0.5, "Hf": 0.35, "Y": 0.02, "B": 0.0}, "threshold_shift_V": -0.216, "largest_force_left_eV_per_angstrom": 0.188, "dopants": {"B": {"effective_coordination_number": 2.98, "oxygen_bond_angstrom": 1.374, "share_of_its_oxygens_on_Si": 0.17, "share_of_its_oxygens_on_Hf": 0.67}, "Y": {"effective_coordination_number": 4.98, "oxygen_bond_angstrom": 2.235, "share_of_its_oxygens_on_Si": 0.7, "share_of_its_oxygens_on_Hf": 0.3}}, "Si_O_Si_bridges": 40, "oxygens_on_one_Si": 16, "O_O_bonds": 0}, "structure_from_the_learned_potentials": {"cell_angstrom": [10.5, 10.5, 29.0], "elements": "Si O O Si Si O O O O Si O O O Si O Si O Si O O O O Si O Si Si Si Si O O Si O O O Si Si Si Si O O O O Si O O O Si O O O O O O O O Si O O O O O O O O O Si O Si O Si O Si O O O Hf O O Hf O Hf Hf Hf O O Hf Hf O Hf O O O Hf O Hf O O O O O Hf Hf O O Hf O Hf O O O O O O Hf Hf O O Hf O O O O O Hf O Hf O O O Hf O Hf O O O Hf Hf O O Hf O O O O O O Y O O Y B O O O O Y Y Y O O O O B Y", "tags": "01111010111010101101110001110011001101001000010100111111110111100010000121221121212121122221121111212221221111211112212212112222221221121211212111111111111111111111", "positions_angstrom": [[6.169, 8.598, 8.505], [0.452, 0.321, 11.781], [9.542, 3.126, 9.702], [9.627, 10.153, 11.135], [5.569, 5.902, 13.272], [3.147, 6.063, 6.746], [0.257, 6.102, 11.014], [7.966, 6.501, 6.002], [5.564, 7.936, 9.898], [8.201, 8.446, 13.113], [2.14, 0.026, 16.177], [3.481, 0.656, 8.165], [6.031, 5.69, 11.66], [1.668, 5.991, 7.436], [6.646, 2.732, 11.428], [1.436, 3.488, 6.137], [1.854, 1.469, 13.843], [0.713, 1.668, 12.704], [7.749, 8.847, 8.696], [0.634, 8.937, 18.143], [5.111, 1.02, 10.2], [2.515, 7.509, 11.354], [9.06, 3.06, 6.482], [9.16, 4.525, 7.127], [2.323, 1.757, 8.353], [9.931, 5.936, 12.42], [6.425, 7.17, 11.044], [1.813, 6.325, 10.535], [2.502, 4.258, 5.124], [5.231, 5.897, 5.346], [8.742, 7.807, 9.436], [4.756, 4.596, 13.954], [0.892, 1.212, 8.875], [1.892, 6.64, 8.916], [5.31, 1.866, 11.601], [4.271, 6.14, 16.574], [6.396, 6.218, 6.49], [5.474, 3.771, 15.222], [6.425, 4.864, 7.427], [9.197, 1.808, 7.516], [5.09, 7.357, 15.979], [5.918, 7.503, 7.345], [6.14, 3.351, 6.85], [2.119, 2.193, 6.801], [5.834, 2.175, 7.919], [2.822, 2.881, 9.389], [3.899, 4.96, 5.773], [5.355, 0.978, 12.974], [10.445, 3.09, 5.542], [4.702, 3.563, 6.101], [3.078, 9.21, 13.294], [1.335, 2.842, 11.717], [7.831, 6.719, 10.299], [0.219, 5.225, 13.604], [4.612, 7.142, 12.983], [2.669, 3.34, 10.933], [3.969, 2.834, 11.739], [9.087, 0.602, 9.944], [7.493, 2.953, 5.967], [2.623, 4.959, 10.924], [9.388, 7.399, 12.903], [9.731, 8.668, 10.39], [8.695, 4.895, 12.325], [9.209, 6.753, 8.334], [0.376, 6.528, 6.515], [5.028, 0.92, 8.584], [8.637, 9.927, 12.474], [9.854, 1.72, 8.998], [5.696, 10.062, 8.084], [9.309, 6.097, 6.885], [1.32, 4.409, 7.496], [3.046, 7.674, 12.927], [7.408, 10.234, 22.059], [7.042, 8.709, 17.727], [2.155, 2.499, 23.824], [5.659, 3.87, 22.349], [9.347, 6.482, 19.202], [1.919, 6.488, 19.453], [3.91, 6.454, 23.452], [4.138, 6.282, 18.217], [2.158, 3.869, 22.351], [5.754, 10.281, 17.829], [9.158, 9.12, 22.352], [0.752, 1.407, 17.925], [5.661, 5.308, 23.875], [7.552, 2.138, 19.753], [0.304, 7.84, 19.708], [7.407, 7.708, 21.867], [0.41, 6.455, 23.452], [0.405, 7.707, 21.867], [9.158, 7.75, 23.825], [5.716, 8.898, 20.149], [2.05, 10.284, 18.17], [5.66, 0.058, 23.874], [2.171, 4.872, 18.456], [5.46, 4.904, 16.447], [9.151, 3.656, 20.153], [7.363, 1.267, 17.755], [2.155, 7.748, 23.827], [4.254, 2.754, 15.782], [2.157, 9.119, 22.353], [7.41, 6.455, 23.451], [3.903, 7.707, 21.868], [3.965, 3.552, 18.105], [0.408, 1.206, 23.449], [0.408, 10.233, 22.061], [0.32, 2.319, 19.668], [5.724, 6.406, 20.166], [2.233, 8.88, 20.242], [0.378, 4.165, 18.302], [0.404, 2.457, 21.865], [8.691, 5.716, 16.201], [7.251, 3.757, 18.492], [8.92, 4.827, 18.078], [7.395, 7.699, 19.629], [9.158, 0.058, 23.875], [3.902, 2.457, 21.866], [5.698, 4.956, 18.845], [0.41, 4.984, 22.062], [2.159, 0.057, 23.876], [8.959, 2.899, 16.837], [5.656, 2.5, 23.82], [2.824, 5.45, 16.352], [3.963, 7.83, 19.743], [2.161, 5.307, 23.876], [3.909, 1.206, 23.45], [9.156, 2.5, 23.821], [3.909, 4.983, 22.061], [5.656, 7.75, 23.823], [9.159, 3.871, 22.349], [9.23, 1.153, 19.831], [7.409, 1.206, 23.448], [3.908, 10.233, 22.062], [2.244, 1.08, 19.871], [2.299, 3.677, 20.109], [5.658, 9.121, 22.351], [3.942, 2.111, 19.834], [7.404, 2.459, 21.864], [5.484, 3.586, 20.29], [7.17, 7.165, 16.072], [9.16, 5.308, 23.875], [9.044, 8.796, 20.252], [7.409, 4.986, 22.059], [5.604, 0.059, 15.823], [3.958, 9.236, 18.236], [2.295, 6.682, 13.9], [7.889, 4.156, 10.548], [0.714, 3.575, 15.507], [5.692, 1.052, 19.612], [3.593, 0.238, 14.557], [8.324, 1.674, 16.847], [6.816, 3.0, 14.879], [9.862, 2.082, 13.512], [6.882, 8.175, 12.203], [6.808, 6.123, 14.271], [0.444, 1.459, 15.758], [2.137, 4.62, 14.346], [7.117, 0.637, 14.362], [8.708, 0.807, 15.85], [7.762, 8.697, 14.654], [7.112, 6.26, 18.055], [3.976, 1.313, 17.702], [4.064, 2.525, 17.142], [9.18, 4.022, 14.667]]}, "structure_after_r2SCAN": {"cell_angstrom": [10.5, 10.5, 29.0], "elements": "Si O O Si Si O O O O Si O O O Si O Si O Si O O O O Si O Si Si Si Si O O Si O O O Si Si Si Si O O O O Si O O O Si O O O O O O O O Si O O O O O O O O O Si O Si O Si O Si O O O Hf O O Hf O Hf Hf Hf O O Hf Hf O Hf O O O Hf O Hf O O O O O Hf Hf O O Hf O Hf O O O O O O Hf Hf O O Hf O O O O O Hf O Hf O O O Hf O Hf O O O Hf Hf O O Hf O O O O O O Y O O Y B O O O O Y Y Y O O O O B Y", "tags": "01111010111010101101110001110011001101001000010100111111110111100010000121221121212121122221121111212221221111211112212212112222221221121211212111111111111111111111", "positions_angstrom": [[6.169, 8.598, 8.505], [0.598, 0.329, 11.601], [9.629, 3.141, 9.686], [9.729, 10.165, 11.05], [5.757, 5.838, 13.076], [3.147, 6.063, 6.746], [0.33, 6.112, 10.977], [7.966, 6.501, 6.002], [5.548, 7.943, 9.877], [8.332, 8.508, 13.017], [2.38, 0.049, 16.003], [3.481, 0.656, 8.165], [6.291, 5.56, 11.542], [1.668, 5.991, 7.436], [6.77, 2.788, 11.255], [1.436, 3.488, 6.137], [2.038, 1.371, 13.639], [0.873, 1.651, 12.554], [7.749, 8.847, 8.696], [0.811, 9.099, 17.885], [5.134, 1.026, 10.193], [2.547, 7.591, 11.282], [9.06, 3.06, 6.482], [9.16, 4.525, 7.127], [2.323, 1.757, 8.353], [10.082, 6.003, 12.422], [6.368, 7.209, 11.078], [1.872, 6.36, 10.512], [2.502, 4.258, 5.124], [5.231, 5.897, 5.346], [8.745, 7.82, 9.43], [4.941, 4.59, 13.776], [0.892, 1.212, 8.875], [1.892, 6.64, 8.916], [5.436, 1.949, 11.514], [4.424, 6.253, 16.307], [6.396, 6.218, 6.49], [5.702, 3.836, 15.06], [6.425, 4.864, 7.427], [9.197, 1.808, 7.516], [5.254, 7.466, 15.723], [5.918, 7.503, 7.345], [6.14, 3.351, 6.85], [2.119, 2.193, 6.801], [5.834, 2.175, 7.919], [2.872, 2.923, 9.323], [3.899, 4.96, 5.773], [5.531, 1.109, 12.904], [10.445, 3.09, 5.542], [4.702, 3.563, 6.101], [3.52, 9.214, 13.135], [1.466, 2.896, 11.643], [7.831, 6.778, 10.298], [0.486, 5.425, 13.59], [4.917, 7.102, 12.385], [2.786, 3.404, 10.858], [4.101, 2.93, 11.654], [9.084, 0.607, 9.917], [7.493, 2.953, 5.967], [2.734, 5.024, 10.903], [9.522, 7.465, 12.837], [9.806, 8.685, 10.311], [8.909, 4.892, 12.383], [9.209, 6.753, 8.334], [0.376, 6.528, 6.515], [5.028, 0.92, 8.584], [8.802, 9.992, 12.425], [9.854, 1.72, 8.998], [5.696, 10.062, 8.084], [9.309, 6.097, 6.885], [1.32, 4.409, 7.496], [3.362, 7.715, 12.708], [7.624, 10.452, 21.79], [7.247, 8.806, 17.493], [2.37, 2.717, 23.556], [5.874, 4.088, 22.081], [9.564, 6.652, 18.953], [2.153, 6.673, 19.213], [4.126, 6.672, 23.184], [4.321, 6.409, 17.948], [2.374, 4.087, 22.083], [5.973, 10.38, 17.689], [9.373, 9.338, 22.083], [1.021, 1.538, 17.703], [5.876, 5.526, 23.607], [7.757, 2.306, 19.513], [0.504, 8.005, 19.45], [7.622, 7.926, 21.599], [0.626, 6.673, 23.184], [0.621, 7.925, 21.599], [9.374, 7.968, 23.557], [5.943, 9.096, 19.849], [2.274, 10.395, 18.014], [5.875, 0.277, 23.606], [2.38, 5.042, 18.222], [5.652, 5.024, 16.23], [9.348, 3.856, 19.872], [7.592, 1.353, 17.581], [2.371, 7.967, 23.559], [4.486, 2.818, 15.588], [2.373, 9.337, 22.085], [7.625, 6.673, 23.183], [4.118, 7.925, 21.6], [4.155, 3.661, 17.866], [0.624, 1.424, 23.181], [0.624, 10.451, 21.793], [0.552, 2.498, 19.409], [5.896, 6.59, 19.901], [2.444, 9.082, 19.955], [0.599, 4.34, 18.042], [0.62, 2.675, 21.597], [8.874, 5.773, 15.97], [7.424, 3.884, 18.228], [9.118, 4.956, 17.89], [7.619, 7.862, 19.384], [9.374, 0.276, 23.607], [4.117, 2.675, 21.598], [5.891, 5.112, 18.592], [0.625, 5.202, 21.794], [2.374, 0.276, 23.607], [9.208, 2.977, 16.708], [5.871, 2.718, 23.552], [3.005, 5.497, 16.129], [4.166, 7.962, 19.481], [2.376, 5.525, 23.608], [4.124, 1.424, 23.182], [9.371, 2.718, 23.553], [4.124, 5.201, 21.793], [5.871, 7.968, 23.555], [9.374, 4.089, 22.081], [9.462, 1.354, 19.596], [7.624, 1.424, 23.18], [4.123, 10.451, 21.793], [2.448, 1.265, 19.682], [2.515, 3.868, 19.865], [5.873, 9.339, 22.082], [4.151, 2.275, 19.611], [7.619, 2.677, 21.596], [5.686, 3.772, 20.038], [7.354, 7.228, 15.886], [9.375, 5.527, 23.607], [9.252, 8.978, 19.983], [7.625, 5.204, 21.791], [5.836, 0.154, 15.672], [4.171, 9.334, 17.982], [2.888, 6.65, 13.765], [8.052, 4.278, 10.541], [1.001, 3.51, 15.272], [5.897, 1.227, 19.415], [3.85, 0.281, 14.436], [8.562, 1.762, 16.69], [7.058, 3.091, 14.73], [10.033, 2.07, 13.362], [7.036, 8.284, 12.096], [6.925, 6.214, 14.087], [0.67, 1.408, 15.563], [2.382, 4.605, 14.138], [7.338, 0.718, 14.218], [8.933, 0.904, 15.682], [7.925, 8.772, 14.558], [7.341, 6.373, 17.85], [4.178, 1.406, 17.508], [4.261, 2.615, 16.943], [9.45, 4.029, 14.563]]}, "run_times": ["melt and quench of 2 cells with the learned potential PET-MAD, 64 runs (164 atoms): 1,966 to 5,581 s each on 4 vCPUs (AMD EPYC, Intel Xeon).", "r²SCAN relaxation, 127 runs (164 atoms): 121 to 955 s each on 16 vCPUs (AMD EPYC, Intel Xeon).", "HSE06 single point, 4 runs (164 atoms): 541 to 671 s each on 16 vCPUs (AMD EPYC)."]}